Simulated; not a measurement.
{"formula": "Ga7AlAs8", "space_group": "F-43m", "property": "a dopant's or impurity's charge states, levels and formation energy", "of": {"defect": "Bi on Ga's site", "site": ["Ga", "4a", 0, 0, 0]}, "series": ["Guests on Ga's site in Ga7AlAs8 (F-43m)", "Bi on Ga's site in different crystals"], "results": {"r²SCAN": {"method": {"name": "r²SCAN supercell at one k-point, searched from several starting structures in PBEsol, corrected for its size, and set against HSE06's band edges, with the energies of the states that are stable or nearly so from a larger supercell of 128 atoms at four k-points", "program": "VASP 6.6.1 for the supercells and the alignment of the band edges, and our DFT code for the host's permittivities, gap in HSE06 and competing phases, with our own scripts for the search, the relaxations and the size correction", "known_error": "As it's run here, against 16 measured levels of s and p elements on a site (12 in Si or Ge), this method was 0.09 eV off on average, or 7% of the gap (34% at worst), where guessing mid-gap is 31% off. That passed our mark. It gave no value for 2 more. The tests of the method as it's run here weren't blind: the calculation, and our rules for which values count, were refined after results on those cases had been seen, though nothing was fitted to them. Formation energies were checked only for 8 interstitial 3d metals in Si, and were 0.43 eV (16%) from measured ones on average, and mostly too low.", "formation_energies": "They are VASP's, all lowered by 0.02 eV, which is our DFT code's difference from it on single points at a charge of +1, each with its own elements. That is because VASP's PAW files here are lighter."}, "values": {"host_band_gap_in_HSE06_eV": 1.48, "stable_charges": [2, 1, 0], "transition_levels": [{"charges": "+2/+1", "above_valence_band_eV": 0.29, "below_conduction_band_eV": 1.19}, {"charges": "+1/0", "above_valence_band_eV": 0.83, "below_conduction_band_eV": 0.65}], "formation_energy_with_fermi_level_at_valence_band_top_eV": {"+2": 0.67, "+1": 0.96, "0": 1.79, "-1": 3.89}, "formation_energy_with_fermi_level_in_mid_gap_eV": 1.7, "growth_for_these_energies": {"favours_the_defect": "most", "chemical_potentials_from_elements_at_0_K_eV": {"Bi": 0.0, "Ga": -0.85}, "in_equilibrium_with": ["solid BiAs (structure by analogy)", "solid GaAs from the Materials Project"]}, "unpaired_electrons": {"+2": 0, "+1": 1, "0": 0}}, "bader_charges": {"method": "Bader's partition of r²SCAN's density in our DFT code, on VASP's structures and spins, in units of e. They are usually much smaller than formal charges.", "by_the_cell's_charge": {"+2": {"guest": 0.6, "atom_that_it_replaces": 0.77, "nearest_neighbours": [{"element": "As", "count": 4, "mean_charge": -0.59, "in_the_perfect_crystal": -0.77}]}, "+1": {"guest": 0.64, "atom_that_it_replaces": 0.77, "nearest_neighbours": [{"element": "As", "count": 4, "mean_charge": -0.68, "in_the_perfect_crystal": -0.77}]}, "0": {"guest": 0.68, "atom_that_it_replaces": 0.77, "nearest_neighbours": [{"element": "As", "count": 4, "mean_charge": -0.77, "in_the_perfect_crystal": -0.77}]}}}, "second_code": {"method": "Our DFT code repeated the stable states in r²SCAN as single points on VASP's structures and spins, with its own PAW files and its own energies of the elements. It then searched each for a lower electronic state, with the spin free and the atoms held. The structures, the band edges, any change in a larger supercell and any hydrogen-like estimate are taken from the first calculation, so those aren't checked.", "levels_above_valence_band": {"(+2/+1)": {"VASP_eV": 0.29, "dft_eV": 0.3, "difference_as_percent_of_the_gap": 0.7}, "(+1/0)": {"VASP_eV": 0.83, "dft_eV": 0.85, "difference_as_percent_of_the_gap": 0.9}}, "formation_energy_from_the_elements_in_mid_gap": {"VASP_eV": 2.58, "dft_eV": 2.55, "difference_as_percent": -0.9}, "search_by_charge": {"+2": "It found no state more than 0.05 eV lower.", "+1": "It found no state more than 0.05 eV lower.", "0": "It found no state more than 0.05 eV lower."}}, "g0w0": {"method": "Our DFT code ran G₀W₀ from r²SCAN, without spin–orbit coupling, on the host's own cell, with a k-mesh of 2×2×2, and on the defect's closed shells, with the supercell's 64 sites and one k-point. A closed shell's quasiparticle gives the level with the atoms held, and our own code corrects that for the cell's size, taking its charge as a point. VASP's energy of the relaxation that follows is added where an electron leaves, and subtracted where one arrives. A level that takes several electrons at once is the mean of its steps. These levels weren't converged in the cell's size or checked against measurements, and a d or f level can depend strongly on the functional from which G₀W₀ starts.", "host's_gap_eV": 1.55, "levels": {"(+2/+1)": {"r²SCAN's_level_as_percent_of_HSE06's_gap": 20, "G₀W₀'s_level_above_its_valence_band_eV": 0.4, "as_percent_of_its_gap": 26, "steps": [{"from_charge": 2, "to_charge": 1, "G₀W₀'s_level_with_the_atoms_held_eV": 0.53, "r²SCAN's_relaxation_energy_eV": 0.14, "change_in_a_larger_supercell_eV": 0.01}]}, "(+1/0)": {"r²SCAN's_level_as_percent_of_HSE06's_gap": 56, "G₀W₀'s_level_above_its_valence_band_eV": 0.89, "as_percent_of_its_gap": 58, "steps": [{"from_charge": 0, "to_charge": 1, "G₀W₀'s_level_with_the_atoms_held_eV": 0.59, "r²SCAN's_relaxation_energy_eV": 0.19, "change_in_a_larger_supercell_eV": 0.11}]}}}}, "HSE06": {"method": {"name": "HSE06 supercell at one k-point, with the atoms relaxed from where r²SCAN left them after a search in PBEsol, and corrected for its size, with r²SCAN's changes of energy in a larger supercell of 128 atoms at four k-points", "program": "Our DFT code, after the semilocal runs in VASP 6.6.1, with our own scripts for the search, the relaxations and the size correction", "known_error": "As it's run here, against 18 measured levels of s and p elements on a site (13 in Si or Ge), this method was 0.08 eV off on average, or 9% of the gap (36% at worst), and mostly too high, where guessing mid-gap is 32% off. That passed our mark. The tests of the method as it's run here weren't blind: the calculation, and our rules for which values count, were refined after results on those cases had been seen, though nothing was fitted to them."}, "values": {"host_band_gap_eV": 1.48, "stable_charges": [2, 1, 0], "transition_levels": [{"charges": "+2/+1", "above_valence_band_eV": 0.4, "below_conduction_band_eV": 1.08}, {"charges": "+1/0", "above_valence_band_eV": 0.89, "below_conduction_band_eV": 0.59}], "capture_of_a_carrier": {"check_of_the_relaxation_energy": {"method": "r²SCAN in VASP, on its own structures, corrected for each cell's size", "in_the_first_supercell_at_one_k_point_eV": 0.19, "in_128_atoms_with_four_k_points_eV": 0.12, "note": "If the defect's level is nearly degenerate, those four can hide a real Jahn–Teller distortion, and that cell's value may itself be too low."}, "doubt": "In r²SCAN a larger supercell with four k-points makes the relaxation energy 37% lower. If the defect's level is nearly degenerate, those four can hide a real Jahn–Teller distortion, and that cell's value may itself be too low. Neither cell's value is known to be right. This capture's own is the first cell's, so it and the distance, Huang–Rhys factor, barrier and emission that go with it can't be trusted. The zero-phonon line doesn't depend on it.", "charge_before": 0, "captures": "hole", "zero_phonon_line_eV": 0.89, "relaxation_energy_eV": 0.17, "mean_phonon_energy_meV": 21, "huang_rhys_factor": null, "classical_barrier_to_nonradiative_capture_eV": null, "emission_peak_if_radiative_eV": null, "emission_width_at_300_K_eV": null}}}, "DD-RSH-CAM": {"method": {"name": "DD-RSH-CAM supercell at one k-point, with the atoms relaxed from where r²SCAN left them after a search in PBEsol, and corrected for its size, with r²SCAN's changes of energy in a larger supercell of 128 atoms at four k-points", "program": "Our DFT code, after the semilocal runs in VASP 6.6.1, with our own scripts for the search, the relaxations and the size correction", "known_error": "As it's run here, against 16 measured levels of s and p elements on a site (13 in Si or Ge), this method was 0.10 eV off on average, or 10% of the gap (42% at worst), and mostly too high, where guessing mid-gap is 31% off. That passed our mark. It gave no value for 2 more. The tests of the method as it's run here weren't blind: the calculation, and our rules for which values count, were refined after results on those cases had been seen, though nothing was fitted to them."}, "values": {"host_band_gap_eV": 1.71, "stable_charges": [2, 1, 0], "transition_levels": [{"charges": "+2/+1", "above_valence_band_eV": 0.47, "below_conduction_band_eV": 1.24}, {"charges": "+1/0", "above_valence_band_eV": 0.93, "below_conduction_band_eV": 0.78}], "capture_of_a_carrier": {"check_of_the_relaxation_energy": {"method": "r²SCAN in VASP, on its own structures, corrected for each cell's size", "in_the_first_supercell_at_one_k_point_eV": 0.19, "in_128_atoms_with_four_k_points_eV": 0.12, "note": "If the defect's level is nearly degenerate, those four can hide a real Jahn–Teller distortion, and that cell's value may itself be too low."}, "doubt": "In r²SCAN a larger supercell with four k-points makes the relaxation energy 37% lower. If the defect's level is nearly degenerate, those four can hide a real Jahn–Teller distortion, and that cell's value may itself be too low. Neither cell's value is known to be right. This capture's own is the first cell's, so it and the distance, Huang–Rhys factor, barrier and emission that go with it can't be trusted. The zero-phonon line doesn't depend on it.", "charge_before": 0, "captures": "hole", "zero_phonon_line_eV": 0.93, "relaxation_energy_eV": 0.18, "mean_phonon_energy_meV": 21, "huang_rhys_factor": null, "classical_barrier_to_nonradiative_capture_eV": null, "emission_peak_if_radiative_eV": null, "emission_width_at_300_K_eV": null}}}}, "formation_energy_from_the_elements_in_mid_gap": {"about": "The guest comes from its element at 0 K, and any atom that it replaces returns to its own, so no compound limits their chemical potentials. The Fermi level is in the middle of HSE06's gap, and each method has its own lowest charge there. The elements have r²SCAN's structures and magnetic orders in each method, but for weak moments and moves worth under 0.05 eV, and any change that r²SCAN found in a larger supercell is added in each. Unless it's noted otherwise, the r²SCAN and rev-vdW-DF2 values are VASP's, shifted by our DFT code's difference from it on single points in r²SCAN. The HSE06 value comes from the same code and supercells as its levels, with no dispersion forces. The rev-vdW-DF2 value comes from single points in VASP on r²SCAN's structures and spins, at each charge within 0.5 eV of the lowest in r²SCAN. HSE06's and rev-vdW-DF2's formation energies haven't been checked against measurements.", "r²SCAN": {"program": "VASP, shifted towards our DFT code", "charge": 1, "energy_eV": 2.55}, "HSE06": {"program": "our DFT code", "charge": 1, "energy_eV": 2.63, "by_charge_with_fermi_level_at_valence_band_top_eV": {"+2": 1.49, "+1": 1.89, "0": 2.78}}, "rev-vdW-DF2": {"program": "VASP, shifted towards our DFT code", "charge": 1, "energy_eV": 2.41}, "agreement": {"on_the_sign": "they agree", "spread_eV": 0.22, "spread_as_percent_of_the_mean_size": 9}}, "explaining_quantities": {"about": "These are for the first supercell, and the charges that came out stable, except those whose energy is only an estimate. Each functional relaxes from the last one's structure, and stops once it's predicted to gain under 8 meV more (16 in r²SCAN, after its first step), so distances may be a few hundredths of an Å off its own minimum, or still the last one's. One k-point can split bonds that should be equal, by as much as 6% for a soft centre in a narrow gap, and so a splitting of that size doesn't show a real distortion. A guest's move off its site may be false too. Orbitals are Kohn–Sham ones at the supercell's one k-point, which misses the band edges, and count from that functional's own valence-band top with no correction for the cell's charge, so they aren't transition levels. The nearest atoms needn't all be bonded.", "host_band_edges_on_r²SCAN's_structure_with_the_mean_potentials_aligned": {"r²SCAN": {"valence_band_top_eV": 0.0, "conduction_band_bottom_eV": 1.06}, "HSE06": {"valence_band_top_eV": -0.17, "conduction_band_bottom_eV": 1.31}}, "host_static_permittivity_in_r²SCAN_principal_values": [13.1, 13.1, 13.1], "r²SCAN": {"moments_and_shares": "within VASP's atomic spheres", "nearest_atoms_of_the_replaced_atom_Å": {"As": [2.45, 2.46, 2.46, 2.46]}, "by_charge": {"+2": {"no_atom_moved_in_this_functional": true, "nearest_atoms_Å": {"As": [2.7, 2.7, 2.7, 2.7]}, "guest_off_its_site_Å": 0.06, "largest_move_of_a_host_atom_Å": 0.31, "the_cell's_moment_μB": 0, "highest_filled_orbital": {"eV": -0.3, "percent_on_the_guest": 1}, "lowest_empty_orbital": {"eV": 0.49, "percent_on_the_guest": 16}}, "+1": {"no_atom_moved_in_this_functional": true, "nearest_atoms_Å": {"As": [2.73, 2.73, 2.74, 2.74]}, "guest_off_its_site_Å": 0.03, "largest_move_of_a_host_atom_Å": 0.31, "the_cell's_moment_μB": 1, "moment_on_the_guest_μB": 0.0, "highest_filled_orbital": {"eV": 0.35, "percent_on_the_guest": 16}, "lowest_empty_orbital": {"eV": 0.75, "percent_on_the_guest": 16}}, "0": {"nearest_atoms_Å": {"As": [2.77, 2.78, 2.78, 2.78]}, "guest_off_its_site_Å": 0.28, "largest_move_of_a_host_atom_Å": 0.41, "the_cell's_moment_μB": 0, "highest_filled_orbital": {"eV": 0.51, "percent_on_the_guest": 16}, "lowest_empty_orbital": {"eV": 1.61, "percent_on_the_guest": 0}}}}, "HSE06": {"moments_and_shares": "Hirshfeld's and Voronoi's, in our DFT code", "nearest_atoms_of_the_replaced_atom_Å": {"As": [2.45, 2.46, 2.46, 2.46]}, "by_charge": {"+2": {"nearest_atoms_Å": {"As": [2.66, 2.66, 2.66, 2.68]}, "guest_off_its_site_Å": 0.04, "largest_move_of_a_host_atom_Å": 0.27, "the_cell's_moment_μB": 0, "highest_filled_orbital": {"eV": -0.33, "percent_on_the_guest": 1}, "lowest_empty_orbital": {"eV": 0.94, "percent_on_the_guest": 11}}, "+1": {"nearest_atoms_Å": {"As": [2.71, 2.72, 2.72, 2.73]}, "guest_off_its_site_Å": 0.03, "largest_move_of_a_host_atom_Å": 0.29, "the_cell's_moment_μB": 1, "moment_on_the_guest_μB": 0.06, "highest_filled_orbital": {"eV": 0.48, "percent_on_the_guest": 11}, "lowest_empty_orbital": {"eV": 1.12, "percent_on_the_guest": 10}}, "0": {"nearest_atoms_Å": {"As": [2.75, 2.76, 2.76, 2.76]}, "guest_off_its_site_Å": 0.26, "largest_move_of_a_host_atom_Å": 0.39, "the_cell's_moment_μB": 0, "highest_filled_orbital": {"eV": 0.61, "percent_on_the_guest": 11}, "lowest_empty_orbital": {"eV": 2.02, "percent_on_the_guest": 0}}}}, "DD-RSH-CAM": {"moments_and_shares": "Hirshfeld's and Voronoi's, in our DFT code", "nearest_atoms_of_the_replaced_atom_Å": {"As": [2.46, 2.46, 2.46, 2.46]}, "by_charge": {"+2": {"nearest_atoms_Å": {"As": [2.66, 2.66, 2.66, 2.67]}, "guest_off_its_site_Å": 0.05, "largest_move_of_a_host_atom_Å": 0.27, "the_cell's_moment_μB": 0, "highest_filled_orbital": {"eV": -0.32, "percent_on_the_guest": 1}, "lowest_empty_orbital": {"eV": 1.04, "percent_on_the_guest": 11}}, "+1": {"nearest_atoms_Å": {"As": [2.71, 2.72, 2.72, 2.73]}, "guest_off_its_site_Å": 0.03, "largest_move_of_a_host_atom_Å": 0.28, "the_cell's_moment_μB": 1, "moment_on_the_guest_μB": 0.07, "highest_filled_orbital": {"eV": 0.51, "percent_on_the_guest": 11}, "lowest_empty_orbital": {"eV": 1.21, "percent_on_the_guest": 10}}, "0": {"nearest_atoms_Å": {"As": [2.76, 2.76, 2.76, 2.76]}, "guest_off_its_site_Å": 0.3, "largest_move_of_a_host_atom_Å": 0.39, "the_cell's_moment_μB": 0, "highest_filled_orbital": {"eV": 0.62, "percent_on_the_guest": 11}, "lowest_empty_orbital": {"eV": 2.12, "percent_on_the_guest": 0}}}}}, "structure": {"host": {"relaxed_in": "r²SCAN", "relaxed_by": "our DFT code", "cell": {"a": 11.34}, "sites": [["Ga", "4a", 0, 0, 0], ["Ga", "24g", 0.0002, 0.25, 0.25], ["Al", "4b", 0.5, 0.5, 0.5], ["As", "16e", 0.3751, 0.3751, 0.3751], ["As", "16e", 0.875, 0.875, 0.875]], "starting_structure": "an ordered model of a disordered alloy, made by putting other elements into a structure from the Materials Project or the Crystallography Open Database and relaxing it with the learned potential PET-OMat"}, "defect_in_r²SCAN": {"supercell_vectors_Å": [[0.0, 11.34, 0.0], [-11.34, 0.0, 0.0], [0.0, 0.0, 11.34]], "the_16_nearest_atoms_from_the_guest_by_charge_Å": {"+2": [["As", -1.59, -1.59, -1.49], ["As", -1.59, 1.49, 1.59], ["As", 1.49, -1.59, 1.59], ["As", 1.56, 1.56, -1.56], ["Ga", 2.87, 2.87, 0.08], ["Ga", 2.87, -0.08, -2.87], ["Ga", -0.08, 2.87, -2.87], ["Ga", 0.01, 2.84, 2.92], ["Ga", 2.84, 0.0, 2.92], ["Ga", 2.84, -2.92, -0.01], ["Ga", 0.01, -2.92, -2.84], ["Ga", -2.92, 2.84, -0.01], ["Ga", -2.92, 0.01, -2.85], ["Ga", -2.93, -2.93, 0.11], ["Ga", -2.93, -0.11, 2.92], ["Ga", -0.11, -2.93, 2.93]], "+1": [["As", -1.56, 1.61, 1.56], ["As", 1.62, -1.57, 1.55], ["As", -1.55, -1.57, -1.62], ["As", 1.59, 1.56, -1.59], ["Ga", -2.86, -0.03, 2.86], ["Ga", 0.0, -2.88, 2.85], ["Ga", -2.86, -2.88, -0.01], ["Ga", 0.06, 2.9, 2.87], ["Ga", -2.88, 2.9, -0.06], ["Ga", 2.92, 0.03, 2.86], ["Ga", 2.9, 2.88, 0.0], ["Ga", -2.87, 0.03, -2.92], ["Ga", -0.01, 2.88, -2.91], ["Ga", 2.91, -2.89, -0.06], ["Ga", 0.06, -2.89, -2.92], ["Ga", 2.91, -0.04, -2.91]], "0": [["As", 1.6, 1.59, -1.6], ["As", -1.45, 1.88, 1.45], ["As", -1.44, -1.45, -1.88], ["As", 1.88, -1.45, 1.44], ["Ga", -2.71, 0.21, 2.71], ["Ga", 0.21, -2.72, 2.71], ["Ga", -2.71, -2.72, -0.22], ["Ga", -2.74, 3.08, -0.19], ["Ga", 0.19, 3.08, 2.74], ["Ga", 3.09, 0.18, 2.74], ["Ga", -2.74, 0.18, -3.09], ["Ga", 3.09, -2.75, -0.19], ["Ga", 0.19, -2.75, -3.09], ["Ga", 3.0, 2.99, -0.14], ["Ga", 0.14, 2.99, -3.0], ["Ga", 3.0, 0.13, -3.0]]}}}, "notes": {"on all the methods": ["Charges from +2 to −2 were calculated, in a supercell of 64 atoms whose images lie 11.3 Å apart. There, at one mean-value k-point, away from Γ, VASP relaxed 61 defect structures with PBEsol, and then, with r²SCAN, the best at each charge that the defect held. A relaxation stops, often at its first step in the second functional, once it is predicted to gain under 4 meV more in the first or 8 meV in the second (16 after its first step), and that gain is counted. One that runs out of steps may have up to 50 meV left. The size correction (after Kumagai and Oba) uses a static permittivity of 13.1. Of the structures in PBEsol, 12 began from random distortions on the reported site, at charges of +2, +1 and 0. Where PBEsol left other forms near the best there, the lowest few were relaxed in r²SCAN too. Last, four in PBEsol began from the best structure of a nearby charge. That stage found no clearly lower state that is counted. Each of two sites of Ga had its own search through the charges. The numbers here are for the site Ga1, on which the defect costs least in r²SCAN, to within 0.05 eV, at a charge of 0.", "The levels on the other site are only for information, and are from r²SCAN's energies in the first supercell, counted from HSE06's valence-band top. On Ga2 it costs 0.02 eV less in mid-gap, and has (+2/+1) at 0.25 eV; (+1/0) at 0.71 eV.", "Only the nearest neighbours are listed, so longer bonds may be left out.", "An element's sites are numbered in the order in which the structure lists them.", "Every value leaves out spin–orbit coupling, which in r²SCAN narrows the host's gap by 0.10 eV (10%).", "The host was relaxed with its symmetry kept. On a coarser k-mesh that both codes took, VASP's gap with the supercell's PAW files differs from our DFT code's in HSE06 by −0.015 eV (−1.0%), and in DD-RSH-CAM by −0.066 eV (−3.8%). The conduction-band bottom is set by our DFT code's gap, so depths below it from VASP's cells would change by as much against VASP's own.", "DD-RSH-CAM's share of exact exchange comes from the electronic permittivity in r²SCAN, and wasn't made self-consistent. Fitted to the screening in the random-phase approximation on r²SCAN's bands, its inverse range is 1.20 Å⁻¹.", "The search can still miss a lower structure. In 91 settled defects of a random sample, twelve further random starting structures at each charge that they held lowered the least energy at some Fermi level by over 0.1 eV in 11, in r²SCAN's first supercell. The median of those falls was 0.4 eV (17% of the gap), and the largest 1.9 eV. Counting unstable charges too, 27 of 424 states fell by over 0.1 eV. This record's values include no such further random structures.", "To scale any error here, 0.1 eV is 6.7% of this crystal's gap in HSE06. The tests and other runs of ours that the methods' notes cite mostly used earlier builds of the programs."], "on r²SCAN": ["Aligned by the mean electrostatic potential, HSE06's valence-band top lies 0.17 eV below r²SCAN's, and its conduction-band bottom 0.25 eV above r²SCAN's, whose gap is 1.06 eV with the supercell's settings. Unless it is said below, a deep level stays put while those edges move, so its depth changes by that edge's shift.", "With r²SCAN, VASP also relaxed the states that are stable or nearly so in a larger supercell, of 128 atoms whose images lie 16.0 Å apart, and corrected them likewise. That changed their energies by −0.01 eV at +2, 0.00 eV at +1 and +0.11 eV at 0. In that cell they and the perfect crystal were last relaxed with four k-points in place of one, which by itself changed their energies by up to 0.03 eV. The results include those changes, while the structures and the relaxation that follows a capture are the first cell's. Any other charge takes the change of the nearest one that was repeated. Counting from the valence-band top, the first cell alone gave (+2/+1) at 0.28 eV; (+1/0) at 0.72 eV. A still larger cell might move (+1/0) by up to as much again, either way.", "At a charge of +2, it has 4 As at 2.70 Å, where Ga had 4 As at 2.46 Å. At a charge of +1, with one unpaired electron and 75% of the atoms' spin on four As, it has 4 As at 2.74 Å, where Ga had 4 As at 2.46 Å. At a charge of 0, it has 4 As at 2.78 Å, where Ga had 4 As at 2.46 Å, and lies 0.3 Å off the site.", "These energies put the crystal 2 meV per atom above its competing phases of other formulas, which is within the functional's error, so it is taken as level with them, which narrows the chemical potentials' range or fixes them.", "At a charge of 0 the defect can capture a hole from the valence-band top, which frees 0.83 eV. The atoms then move, by 5.0 amu^½ Å in mass-weighted distance, and give 0.19 eV to phonons. By the forces that set off that motion, the phonons' mean energy is 19 meV. Any error in HSE06's gap passes into these energies. In our tests of an earlier version of this method in GaN, emission peaks were 0.15 to 0.9 eV too low, or 4 to 26% of its gap. In r²SCAN a larger supercell with four k-points makes the relaxation energy 37% lower. If the defect's level is nearly degenerate, those four can hide a real Jahn–Teller distortion, and that cell's value may itself be too low. Neither cell's value is known to be right. This capture's own is the first cell's, so it and the distance, Huang–Rhys factor, barrier and emission that go with it can't be trusted. The zero-phonon line doesn't depend on it.", "Spin–orbit coupling is left out, and could move a level in the 6p shell of Bi by half an eV or more, though hardly one in its 6s shell. That near the valence-band top, and at so high a charge, (+2/+1) may not lie in the gap at all, given the error of the correction for the cell's size.", "These numbers aren't settled, and are only for information. With the Fermi level at the valence-band top, the formation energy came out at 6.13 eV at a charge of −2.", "The chemical potentials rest on energies at 0 K in r²SCAN, by our DFT code, of the elements, the host and any competing phases, each relaxed within its symmetry and searched for lower magnetic states in small cells. Those phases were picked from lists of known and predicted crystals by earlier calculations and learned potentials' estimates, so one may have been missed. Unmeasured cells that seem to be only the host with a little of the guest weren't counted.", "The formation energy depends only on the difference between the two chemical potentials, and other pairs may give the same.", "The potentials depend on a compound of which our lists have no measured structure. If it isn't really so stable, the defect would usually cost less."], "on HSE06": ["Our DFT code then relaxed the perfect cell and five of the defect's structures in HSE06, on the same lattice. The perfect cell's atoms hardly moved. The valence-band top and the gap of 1.48 eV are HSE06's by our DFT code for the crystal's own cell, whose atoms were relaxed likewise, but on a k-mesh and with its symmetry kept. That hardly changed the gap.", "At each structure's end our DFT code searched for a lower electronic state, with the net spin free. The atoms were held in that search, so it can miss a state that is lower only once they have moved. For the states that count it found none more than 0.03 eV lower.", "With r²SCAN, VASP also relaxed the states that are stable or nearly so in a larger supercell, of 128 atoms whose images lie 16.0 Å apart, and corrected them likewise. That changed their energies by −0.01 eV at +2, 0.00 eV at +1 and +0.11 eV at 0. In that cell they and the perfect crystal were last relaxed with four k-points in place of one, which by itself changed their energies by up to 0.03 eV. HSE06 wasn't run in that cell, and its energies at those charges are given the same changes. A still larger cell might move a level by up to as much again, either way. Any other charge takes the change of the nearest one that was repeated.", "As the Fermi level rises through the gap, the defect's charge goes from +2 to +1, then 0. (+2/+1) lies 0.40 eV above the valence-band top and 1.08 eV below the conduction-band bottom. (+1/0) lies 0.89 eV above the valence-band top and 0.59 eV below the conduction-band bottom. No negative state was found to be stable in the gap.", "Counting from the valence-band top, the study from r²SCAN's energies, in the same gap, has (+2/+1) at 0.29 eV; (+1/0) at 0.83 eV.", "At a charge of +2, it has 4 As at 2.67 Å, where Ga had 4 As at 2.46 Å. At a charge of +1, with one unpaired electron and 62% of the atoms' spin on four As, it has 4 As at 2.72 Å, where Ga had 4 As at 2.46 Å. At a charge of 0, it has 4 As at 2.76 Å, where Ga had 4 As at 2.46 Å, and lies 0.3 Å off the site.", "The defect's own relaxation in HSE06 gained 0.01 eV at +2, 0.00 eV at +1, 0.01 eV at 0, 0.02 eV at −1 and 0.02 eV at −2.", "At a charge of 0 the defect can capture a hole from the valence-band top, which frees 0.89 eV. The atoms then move, by 4.6 amu^½ Å in mass-weighted distance, and give 0.17 eV to phonons. By the forces that set off that motion, the phonons' mean energy is 21 meV. Any error in HSE06's gap passes into these energies. This hybrid's light, as it's calculated here, wasn't checked against measurement. In r²SCAN a larger supercell with four k-points makes the relaxation energy 37% lower. If the defect's level is nearly degenerate, those four can hide a real Jahn–Teller distortion, and that cell's value may itself be too low. Neither cell's value is known to be right. This capture's own is the first cell's, so it and the distance, Huang–Rhys factor, barrier and emission that go with it can't be trusted. The zero-phonon line doesn't depend on it.", "Spin–orbit coupling is left out, and could move a level in the 6p shell of Bi by half an eV or more, though hardly one in its 6s shell."], "on DD-RSH-CAM": ["Our DFT code then relaxed the perfect cell and five of the defect's structures in DD-RSH-CAM, on the same lattice. The perfect cell's atoms moved by up to 0.01 Å, which gained 0.00 eV, and the defect's structures were given the same moves beforehand. The valence-band top and the gap of 1.71 eV are DD-RSH-CAM's by our DFT code for the crystal's own cell, whose atoms were relaxed likewise, but on a k-mesh and with its symmetry kept. That hardly changed the gap. DD-RSH-CAM's share of exact exchange falls from 100% at short range to 9% at long range, which is the inverse of the crystal's electronic permittivity, and is half way between at 0.4 Å.", "At each structure's end our DFT code searched for a lower electronic state, with the net spin free. The atoms were held in that search, so it can miss a state that is lower only once they have moved. For the states that count it found none more than 0.03 eV lower.", "With r²SCAN, VASP also relaxed the states that are stable or nearly so in a larger supercell, of 128 atoms whose images lie 16.0 Å apart, and corrected them likewise. That changed their energies by −0.01 eV at +2, 0.00 eV at +1 and +0.11 eV at 0. In that cell they and the perfect crystal were last relaxed with four k-points in place of one, which by itself changed their energies by up to 0.03 eV. DD-RSH-CAM wasn't run in that cell, and its energies at those charges are given the same changes. A still larger cell might move a level by up to as much again, either way. Any other charge takes the change of the nearest one that was repeated.", "As the Fermi level rises through the gap, the defect's charge goes from +2 to +1, then 0. (+2/+1) lies 0.47 eV above the valence-band top and 1.24 eV below the conduction-band bottom. (+1/0) lies 0.93 eV above the valence-band top and 0.78 eV below the conduction-band bottom. No negative state was found to be stable in the gap (though the crossing (0/−1) lies only 0.43 eV inside the conduction band).", "Counting from the valence-band top, the study from r²SCAN's energies, in HSE06's gap of 1.5 eV, has (+2/+1) at 0.29 eV; (+1/0) at 0.83 eV. That puts (+2/+1) 1.19 eV and (+1/0) 0.65 eV below HSE06's conduction-band bottom.", "At a charge of +2, it has 4 As at 2.66 Å, where Ga had 4 As at 2.46 Å. At a charge of +1, with one unpaired electron and 68% of the atoms' spin on four As and one Bi, it has 4 As at 2.72 Å, where Ga had 4 As at 2.46 Å. At a charge of 0, it has 4 As at 2.76 Å, where Ga had 4 As at 2.46 Å, and lies 0.3 Å off the site.", "At a charge of −2 it can rearrange, but the best such structure that was found misses being stable by 0.50 eV where it comes nearest: it has 4 As at 2.76 to 3.15 Å and 1 Ga at 2.85 Å, where Ga had 4 As at 2.46 Å, and lies 1.0 Å off the site, and one As atom has moved 1.1 Å away from the defect's site.", "The defect's own relaxation in DD-RSH-CAM gained 0.01 eV at +2, 0.00 eV at +1, 0.01 eV at 0, 0.02 eV at −1 and 0.03 eV at −2.", "At a charge of 0 the defect can capture a hole from the valence-band top, which frees 0.93 eV. The atoms then move, by 5.1 amu^½ Å in mass-weighted distance, and give 0.18 eV to phonons. By the forces that set off that motion, the phonons' mean energy is 21 meV. Any error in DD-RSH-CAM's gap passes into these energies. This hybrid's light, as it's calculated here, wasn't checked against measurement. In r²SCAN a larger supercell with four k-points makes the relaxation energy 37% lower. If the defect's level is nearly degenerate, those four can hide a real Jahn–Teller distortion, and that cell's value may itself be too low. Neither cell's value is known to be right. This capture's own is the first cell's, so it and the distance, Huang–Rhys factor, barrier and emission that go with it can't be trusted. The zero-phonon line doesn't depend on it.", "Spin–orbit coupling is left out, and could move a level in the 6p shell of Bi by half an eV or more, though hardly one in its 6s shell."]}, "run_times": ["HSE06 single point, with a search for lower states, in our DFT code, 2 runs (64 atoms): 180 to 318 s each on 8 vCPUs (AMD EPYC).", "HSE06 relaxation, with a search for lower states, in our DFT code, 6 runs (64 atoms): 117 to 1,423 s each on 8 vCPUs (AMD EPYC, Intel Xeon).", "HSE06 band edges of the host in our DFT code, 2 runs (16 atoms): 17 to 40 s each on 16 vCPUs (AMD EPYC, Intel Xeon).", "HSE06 relaxation of the host's own cell in our DFT code (16 atoms): 37 s on 16 vCPUs (Intel Xeon).", "DD-RSH-CAM single point, with a search for lower states, in our DFT code, 2 runs (64 atoms): 259 to 401 s each on 8 vCPUs (AMD EPYC).", "DD-RSH-CAM relaxation, with a search for lower states, in our DFT code, 6 runs (64 atoms): 169 to 1,133 s each on 8 vCPUs (AMD EPYC).", "DD-RSH-CAM band edges of the host in our DFT code (16 atoms): 20 s on 16 vCPUs (AMD EPYC).", "DD-RSH-CAM relaxation of the host's own cell in our DFT code (16 atoms): 61 s on 8 vCPUs (AMD EPYC).", "DD-RSH-CAM band edges of the host in our DFT code (16 atoms): 48 s on 8 vCPUs (AMD EPYC).", "HSE06 single point of a reference in our DFT code, 2 runs (2 to 4 atoms): 16 to 23 s each on 8 vCPUs (AMD EPYC).", "r²SCAN single point, with a search for lower states, in our DFT code, 4 runs (64 atoms): 47 to 345 s each on 8 vCPUs (AMD EPYC, Intel Xeon).", "r²SCAN single point of a reference in our DFT code, 2 runs (2 to 4 atoms): 3 to 4 s each on 8 vCPUs (AMD EPYC).", "G₀W₀ of the host in our DFT code (16 atoms): 36 s on 16 vCPUs (Intel Xeon).", "G₀W₀ of a doped supercell in our DFT code, 2 runs (64 atoms): 75 to 105 s each on 16 vCPUs (AMD EPYC, Intel Xeon)."]}